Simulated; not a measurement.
{"guest": "P", "face": "C54-TiSi₂(111)", "about": "P on the face and between the atoms under it. That bears on whether it gathers at the face of a growing film of TiSi2, or is buried in it. The face was cut from the crystal with a = 4.81, b = 8.27, c = 8.54 Å, with Si outermost.", "coverage": "1 P atom in the cell, or 1.5 on each nm²", "method": "Plane-wave PAW DFT in VASP 6.6.1, with its usual datasets at 450 eV. rev-vdW-DF2 made the structures, from the proposals of the learned potential PET-MAD. RPBE, BEEF-vdW and r²SCAN+rVV10 are single points on those, with all lengths scaled to each one's own lattice. The face is an ideal one, in a small cell with no other defect, and energies are electronic unless they say otherwise. The slab is Ti18Si36, 10.6 Å thick with its lowest 15 atoms held, in a cell of 0.68 nm² by 24.4 Å. Its k-mesh is 3×2 shifted for structures and 5×4 shifted for energies, which are extrapolated from a Gaussian smearing of 0.2 eV, and have a dipole correction. The slab's runs have no spin, and each state was tested for a magnet from one start in rev-vdW-DF2. As the clean slab relaxed, an atom moved by 1.07 Å from the ideal cut. Against rev-vdW-DF2's, lengths are +0.7% in RPBE, -0.1% in BEEF-vdW, -0.4% in r²SCAN+rVV10. A depth is measured from the surface that a ball of radius 4 Å traces as it rolls over the film's nuclei. An atom is on the face where that is negative, shallow down to 2.15 Å, and deep from there to 4.3 Å.", "search": "PET-MAD relaxed 224 starts of the atom, on the face and under it, and found 16 minima that leave the other atoms on their sites. DFT relaxed the lowest few of each zone, and also started in up to three shallow holes where PET-MAD has no minimum. A zone's state is the lowest that ended there. Any structure in which whole planes of the film had slid was set aside, even if lower, since these values are for the unfaulted film. PET-MAD then tried 96 bands between near minima, and 48 pushes of the atom. A top is the highest saddle that DFT converged on the lowest route that was found between two states, and was followed down on both sides. A route may begin at any site on the face whose depth is less than −0.8 Å, since moves along the face are taken to be easier. A lower state or route may exist, and a hop this near the face needn't have the bulk's barrier. Last, as a test, each buried state with a film atom over 0.6 Å off its clean site was shaken at random, by about 0.08 Å an atom, and relaxed again. One such shake can miss an unstable state.", "known_errors": ["Our check against measurements, mostly quoted ones, had only lone atoms in pure metals, with no halogen and only two on a lattice site. It added the interstitials' zero-point energies. For the deepest H's energy against the enthalpy of solution in the bulk, in 14 cases (H), rev-vdW-DF2 was off by a mean 0.11 eV (24% of their mean size), and by 21% in the changes between them, which met our mark. The first figure is 42% in RPBE, 52% in BEEF-vdW and 23% in r²SCAN+rVV10. For the face's state against the deepest, beside the enthalpy of segregation, in 15 cases (C, S, Si and H), rev-vdW-DF2 was off by a mean 0.29 eV (23% of their mean size), and by 56% in the changes between them, which missed our mark. The first figure is 25% in RPBE, 25% in BEEF-vdW and 30% in r²SCAN+rVV10. Those on a lattice site were off by 0.70 eV (50%) and 0.75 eV (79%), against measurements that we had marked beforehand as weak.", "For the barriers against measured ones, most of which are of diffusion in the bulk and were set beside the inner hop's, in 15 cases (C, H, N and O), rev-vdW-DF2 was off by a mean 0.24 eV (18% of their mean size), and by 34% in the changes between them, which missed our mark. The first figure is 17% in RPBE, 19% in BEEF-vdW and 19% in r²SCAN+rVV10.", "In random samples, the differences between a case's states and tops moved by a mean 0.01 eV (1% of their mean size) and at most 0.10 eV, in 174 cases, with two more k-points each way in rev-vdW-DF2. Lone atoms' formation energies then moved by a mean 0.01 eV (1% of their mean size) and at most 0.14 eV, in 171 cases. The Bader charges' grid wasn't tested.", "Our DFT code, a second code with its own datasets, differed on the energies between states and tops by a mean 0.02 eV (1% of their mean size) and at most 0.14 eV, in 122 cases, and in r²SCAN+rVV10 by a mean 0.02 eV (1% of their mean size) and at most 0.15 eV, in 122 cases. It didn't repeat the formation energies.", "On lattice sites, a larger slab moved those differences in rev-vdW-DF2 by a mean 0.11 eV (13% of their mean size) and at most 0.53 eV, in 18 cases, and the formation energies by a mean 0.09 eV (5% of their mean size) and at most 0.59 eV, in 20 cases.", "Between the atoms, a larger slab moved those differences in rev-vdW-DF2 by a mean 0.08 eV (4% of their mean size) and at most 0.37 eV, in 9 cases, and the formation energies by a mean 0.05 eV (4% of their mean size) and at most 0.20 eV, in 9 cases.", "With three times the starts, on the same potential, 1 of 119 states and 1 of 15 tops were new or over 0.05 eV lower."], "states": {"on the face": {"formation_energy_eV": {"from": "PH3 less 3/2 H2, in the gas", "rev-vdW-DF2": -0.9, "RPBE": -0.51, "BEEF-vdW": -0.77, "r²SCAN+rVV10": -0.76, "range": "0.39 eV, 53% of their mean size", "signs": "agree"}, "in_rev-vdW-DF2": {"depth_Å": -1.55, "height_over_the_clean_face's_outermost_atoms_Å": 0.77, "nearest_neighbours_Å": {"Si": [2.26, 2.26], "Ti": [2.62, 2.73]}, "bader_charge_e": -1.14, "largest_move_of_a_film_atom_Å": 0.23, "strain_energy_of_the_film_without_its_guests_on_the_structures_mesh_eV": 0.21, "wavenumbers_cm-1": "128 262 306", "it_and_its_neighbours_Å": "P 0.00 0.00 0.77; Si 2.09 0.64 0.18; Si -1.72 0.19 -0.68; Ti -0.01 2.00 -0.91; Ti 0.61 -1.02 -1.68"}}, "shallow": {"formation_energy_eV": {"from": "PH3 less 3/2 H2, in the gas", "rev-vdW-DF2": 1.21, "RPBE": 1.71, "BEEF-vdW": 1.51, "r²SCAN+rVV10": 1.56, "range": "0.50 eV, 33% of their mean size", "signs": "agree"}, "energy_over_that_on_the_face_eV": {"rev-vdW-DF2": 2.11, "RPBE": 2.22, "BEEF-vdW": 2.29, "r²SCAN+rVV10": 2.32, "range": "0.21 eV, 9% of their mean size", "signs": "agree"}, "in_rev-vdW-DF2": {"depth_Å": 2.0, "height_over_the_clean_face's_outermost_atoms_Å": -2.62, "nearest_neighbours_Å": {"Si": [2.22, 2.37, 2.52], "Ti": [2.37, 2.48]}, "bader_charge_e": -1.26, "largest_move_of_a_film_atom_Å": 1.43, "strain_energy_of_the_film_without_its_guests_on_the_structures_mesh_eV": 2.64, "wavenumbers_cm-1": "189 247 394", "it_and_its_neighbours_Å": "P 0.00 0.00 -2.62; Si 0.29 -2.02 -3.50; Ti 0.37 0.56 -0.35; Si -2.28 -0.60 -2.36; Ti -1.37 0.30 -4.67; Si 1.00 1.24 -4.58"}}, "deep": {"formation_energy_eV": {"from": "PH3 less 3/2 H2, in the gas", "rev-vdW-DF2": 2.38, "RPBE": 2.85, "BEEF-vdW": 2.62, "r²SCAN+rVV10": 2.66, "range": "0.47 eV, 18% of their mean size", "signs": "agree"}, "energy_over_that_on_the_face_eV": {"rev-vdW-DF2": 3.28, "RPBE": 3.35, "BEEF-vdW": 3.4, "r²SCAN+rVV10": 3.41, "range": "0.13 eV, 4% of their mean size", "signs": "agree"}, "in_rev-vdW-DF2": {"depth_Å": 2.81, "height_over_the_clean_face's_outermost_atoms_Å": -3.33, "nearest_neighbours_Å": {"Si": [2.22, 2.22, 2.27, 2.47], "Ti": [2.49, 2.64]}, "bader_charge_e": -1.76, "largest_move_of_a_film_atom_Å": 0.93, "strain_energy_of_the_film_without_its_guests_on_the_structures_mesh_eV": 3.43, "wavenumbers_cm-1": "233 324 375", "it_and_its_neighbours_Å": "P 0.00 0.00 -3.33; Si 1.64 0.27 -1.86; Si -2.18 0.44 -3.18; Si 0.62 -0.91 -5.31; Si -0.03 2.47 -3.40; Ti -0.18 -1.77 -1.58; Ti -0.91 1.17 -5.52"}}}, "barriers": {"rates": "By transition-state theory for one atom, at kT/h over the highest in free energy of the top and the two states, with no tunnelling or count of equivalent paths. Only that atom vibrates, harmonically and as in rev-vdW-DF2, with modes under 50 cm⁻¹ raised to that. At a top it has the two modes across its own motion.", "°C": [200, 300, 400], "from the face to the shallow state": {"route": "PET-MAD's route has 7 saddles, of which DFT tried the highest 3. DFT tried the tops of 3 routes.", "inward": {"barrier_eV": {"rev-vdW-DF2": 2.81, "RPBE": 2.84, "BEEF-vdW": 2.95, "r²SCAN+rVV10": 3.0, "range": "0.19 eV, 7% of their mean size"}, "rev-vdW-DF2_zero_point_change_to_the_top_eV": 0.0, "rev-vdW-DF2_prefactor_at_300_°C_per_s": "2.4e+12", "log10_rate_constant_per_s": {"rev-vdW-DF2": [-17.6, -12.4, -8.7], "RPBE": [-17.9, -12.6, -8.9], "BEEF-vdW": [-19.1, -13.6, -9.7], "r²SCAN+rVV10": [-19.6, -14.0, -10.1], "range": [2.0, 1.6, 1.4]}}, "outward": {"barrier_eV": {"rev-vdW-DF2": 0.7, "RPBE": 0.62, "BEEF-vdW": 0.66, "r²SCAN+rVV10": 0.68, "range": "0.08 eV, 12% of their mean size"}, "rev-vdW-DF2_zero_point_change_to_the_top_eV": -0.01, "rev-vdW-DF2_prefactor_at_300_°C_per_s": "3.7e+12", "log10_rate_constant_per_s": {"rev-vdW-DF2": [5.1, 6.4, 7.4], "RPBE": [6.0, 7.2, 8.0], "BEEF-vdW": [5.6, 6.8, 7.7], "r²SCAN+rVV10": [5.3, 6.6, 7.5], "range": [0.9, 0.8, 0.6]}}, "top_in_rev-vdW-DF2": {"depth_Å": 1.5, "height_over_the_clean_face's_outermost_atoms_Å": -1.28, "nearest_neighbours_Å": {"Ti": [2.33, 2.37, 2.39], "Si": [2.35, 2.37, 2.55]}, "bader_charge_e": -1.35, "largest_move_of_a_film_atom_Å": 1.91, "strain_energy_of_the_film_without_its_guests_on_the_structures_mesh_eV": 3.86, "wavenumbers_cm-1": "336 389", "it_and_its_neighbours_Å": "P 0.00 0.00 -1.28; Ti -1.20 1.40 0.15; Si 0.25 -0.60 0.97; Ti 1.91 1.37 -0.96; Si 1.24 0.36 -3.27; Ti -1.85 -1.48 -0.96; Si -1.19 -0.62 -3.45"}, "minima_on_its_two_sides_in_rev-vdW-DF2": {"outer": {"is": "with one of the film's atoms moved by over 1.5 Å", "depth_Å": 0.37, "eV_against_the_top_on_the_structures_mesh": -2.18}, "inner": {"is": "with one of the film's atoms moved by over 1.5 Å", "depth_Å": 1.81, "eV_against_the_top_on_the_structures_mesh": -0.69}}}, "from the shallow state to the deep state": {"route": "PET-MAD's route has 6 saddles, of which DFT tried the highest 4. DFT tried the tops of 3 routes.", "inward": {"no_single_barrier_or_rate": "In rev-vdW-DF2 on the structures' mesh, the route passes a minimum 1.41 eV under this state, at a depth of 2.5 Å, from which it has to climb 2.63 eV. That minimum would hold the atom, and the top's height wouldn't give the time that this way takes.", "top_over_this_state_eV": {"rev-vdW-DF2": 1.18, "RPBE": 1.16, "BEEF-vdW": 1.14, "r²SCAN+rVV10": 1.13, "range": "0.05 eV, 4% of their mean size"}}, "outward": {"no_single_barrier_or_rate": "In rev-vdW-DF2 on the structures' mesh, the route passes a minimum 2.62 eV under this state, at a depth of 2.5 Å, from which it has to climb 2.58 eV. That minimum would hold the atom, and the top's height wouldn't give the time that this way takes.", "top_over_this_state_eV": {"rev-vdW-DF2": 0.01, "RPBE": 0.03, "BEEF-vdW": 0.03, "r²SCAN+rVV10": 0.03, "range": "0.02 eV, of values near zero"}}, "top_in_rev-vdW-DF2": {"depth_Å": 2.85, "height_over_the_clean_face's_outermost_atoms_Å": -3.31, "nearest_neighbours_Å": {"Si": [2.22, 2.23, 2.27, 2.37], "Ti": [2.53, 2.61, 2.68, 2.7]}, "bader_charge_e": -1.82, "largest_move_of_a_film_atom_Å": 0.83, "strain_energy_of_the_film_without_its_guests_on_the_structures_mesh_eV": 3.4, "wavenumbers_cm-1": "331 341", "it_and_its_neighbours_Å": "P 0.00 0.00 -3.31; Si -2.20 0.06 -3.02; Si 1.59 0.13 -1.75; Si 0.59 -1.08 -5.22; Si -0.04 2.37 -3.42; Ti -0.25 -1.89 -1.65; Ti -0.93 1.01 -5.53; Ti 2.06 1.03 -4.67; Ti -0.84 1.09 -0.99"}, "minima_on_its_two_sides_in_rev-vdW-DF2": {"outer": {"is": "with one of the film's atoms moved by over 1.5 Å", "depth_Å": 2.51, "eV_against_the_top_on_the_structures_mesh": -2.63}, "inner": {"is": "deep", "depth_Å": 2.79, "eV_against_the_top_on_the_structures_mesh": -0.01}}}}, "doubts": ["Some of these results are doubtful; see the notes after them."], "notes_on_the_results": {"doubts": ["The shallow state has one of the film's atoms 1.4 Å off its site, so its energy includes that rearrangement.", "The shallow state isn't the lowest that was found. A structure with one of the film's atoms moved by over 1.5 Å lies 1.49 eV lower, in rev-vdW-DF2 on the structures' mesh, and such structures weren't sought for themselves.", "The deep state isn't the lowest that was found. A structure with one of the film's atoms moved by over 1.5 Å lies 2.64 eV lower, in rev-vdW-DF2 on the structures' mesh, and such structures weren't sought for themselves.", "The top before the deep state is mainly a motion of other atoms than the one that goes in, so its prefactors are rough."]}, "run_times": ["rev-vdW-DF2 single points on a crystal at several volumes in VASP (6 atoms): 784 s on 16 vCPUs (AMD EPYC).", "RPBE single points on a crystal at several volumes in VASP (6 atoms): 281 s on 16 vCPUs (AMD EPYC).", "BEEF-vdW single points on a crystal at several volumes in VASP (6 atoms): 917 s on 16 vCPUs (AMD EPYC).", "r²SCAN+rVV10 single points on a crystal at several volumes in VASP (6 atoms): 1,004 s on 16 vCPUs (AMD EPYC).", "a search with the learned potential PET-MAD, 6 runs (54 to 55 atoms): 17 to 6,128 s each on 16 vCPUs (AMD EPYC, Intel Xeon).", "rev-vdW-DF2 relaxation of a slab in VASP, with the learned potential PET-MAD choosing the steps, 21 runs (54 to 55 atoms): 376 to 1,566 s each on 16 vCPUs (AMD EPYC, Intel Xeon).", "rev-vdW-DF2 single point on a slab in VASP, with Bader's charges by critic2, 7 runs (54 to 55 atoms): 505 to 1,742 s each on 16 vCPUs (AMD EPYC).", "RPBE, BEEF-vdW and r²SCAN+rVV10 single points on a slab in VASP, 6 runs (54 to 55 atoms): 1,650 to 4,262 s each on 16 vCPUs (AMD EPYC, Intel Xeon).", "rev-vdW-DF2 test for spin in VASP (54 atoms): 1,102 s on 16 vCPUs (AMD EPYC).", "rev-vdW-DF2 test for spin, force constants of a guest, and single point without it in VASP, 5 runs (55 atoms): 1,068 to 2,081 s each on 16 vCPUs (AMD EPYC, Intel Xeon).", "rev-vdW-DF2 search for a saddle in VASP, with the learned potential PET-MAD choosing the steps, 14 runs (55 atoms): 655 to 1,241 s each on 16 vCPUs (AMD EPYC, Intel Xeon).", "rev-vdW-DF2 band between two minima in VASP, with the learned potential PET-MAD choosing the steps (55 atoms): 789 s on 32 vCPUs (Intel Xeon).", "rev-vdW-DF2 relaxations from a saddle's two sides in VASP, with the learned potential PET-MAD choosing the steps, 3 runs (55 atoms): 2,019 to 3,070 s each on 16 vCPUs (AMD EPYC, Intel Xeon).", "rev-vdW-DF2 relaxation of a molecule, and its single points in four functionals, in VASP, 2 runs (2 to 4 atoms): 132 to 197 s each on 16 vCPUs (AMD EPYC)."]}